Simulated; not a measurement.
{"material": "amorphous SiO₂/largely crystalline HfO₂ with an oxide layer of 75% Zr and 25% Hg", "family": "dipole layers between amorphous silica and largely crystalline hafnia", "design": {"dopant": "Zr", "codopant": "Hg", "share": 25}, "added_cations_1e14_per_cm2": {"Hg": 1.81, "Zr": 5.44}, "method": "Learned potentials made this structure. NEP89 quenched the two films, and PET-MAD relaxed them, and then, with every mass set to 25 u, melted the middle of the stack at 5000 K, held it at 3200 K for 4.5 ps, cooled it to 1400 K in 9 ps and then to 100 K, and relaxed it. r²SCAN at 500 eV (PAW, Γ point, dipole correction) then relaxed it for up to 12 steps, towards 0.12 eV/Å. Atoms tagged 0 stayed where the potentials put them, and those tagged 2 moved as one body. The undoped stacks' and crystalline oxides' values were calculated beforehand in the DFT code, with the same PAW files. A threshold shift is the vacuum step of a blank, which is the same stack with a layer of HfO₂, less this stack's.", "check_against_measurements": "This method missed its check: for six elements, differences between mean shifts were 0.32 V off, where 0.25 was allowed and predicting no change gives 0.44. That supports a large change's direction, and not its size. The other quantities are unchecked. No measured shift was compared for Hg. No measured shift was compared for Zr.", "limits": "There is no silicon channel, gate metal or fixed charge, and the layer was put at the interface by hand. The potentials have no explicit long-range electrostatics. PET-MAD's energies favour large dipoles more than r²SCAN's do, so it probably exaggerates differences between layers. The slab's free faces can set its gap. The melt's height is fixed by an assumed volume for each oxide, which the added thickness mostly repeats.", "note": "This is one small glass. Its step scatters from glass to glass by 0.6 to 1.2 V, depending on the layer, so only the mean of many is a prediction. A state's shares are as the DFT code divides it among the atoms, and another division would give other shares.", "zero_of_the_shifts": "The blank only adds HfO₂ to HfO₂, which should shift nothing, yet its vacuum step lies 0.26 ± 0.05 V from that of the stack with no layer, for an unknown cause. So the zero of these shifts is unsure by about that much, and those from the blank were mostly more negative than the measured ones.", "threshold_shift_of_all_cells_V": {"mean": -0.465, "standard_error": 0.078, "cells": 104, "mean_from_the_stack_with_no_layer": -0.166}, "r2SCAN": {"vacuum_step_hafnia_less_silica_eV": -1.79, "slab_gap_eV": 3.87, "highest_filled_state_shares": {"Si": 0.01, "O": 0.96, "Hf": 0.02, "Zr": 0.01, "Hg": 0.0}, "lowest_empty_state_shares": {"Si": 0.02, "O": 0.51, "Hf": 0.04, "Zr": 0.08, "Hg": 0.35}, "threshold_shift_V": -0.122, "largest_force_left_eV_per_angstrom": 0.078, "dopants": {"Hg": {"effective_coordination_number": 1.99, "oxygen_bond_angstrom": 2.015, "share_of_its_oxygens_on_Si": 0.25, "share_of_its_oxygens_on_Hf": 0.5}, "Zr": {"effective_coordination_number": 5.17, "oxygen_bond_angstrom": 2.07, "share_of_its_oxygens_on_Si": 0.25, "share_of_its_oxygens_on_Hf": 0.71}}, "Si_O_Si_bridges": 42, "oxygens_on_one_Si": 12, "O_O_bonds": 0}, "structure_from_the_learned_potentials": {"cell_angstrom": [10.5, 10.5, 29.0], "elements": "Si Si O O O O Si Si O Si Si Si O O Si O O O O O Si Si Si O Si Si O O Si Si O Si O O O O O Si Si O O O O O O O O O O O Si O Si O O O Si O O O Si O O O O O O O O Si Si O O O O O O O O Hf Hf O Hf Hf O O Hf O O Hf Hf O O O Hf O O O O O O O Hf O O Hf Hf Hf Hf O O Hf Hf O O O Hf Hf O O O O O O Hf O O Hf Hf O O O O Hf O O Hf O O O Hf O Hf O O O O O O Zr Zr O Zr O Hg Zr O O Hg O Zr O O O O Zr", "tags": "0101000101110111110101010110000011101111000110111011010110100001100110101222221122222221122112121212111111122221122122211121221212122111112211111111111111111111111111", "positions_angstrom": [[0.085, 1.847, 6.208], [1.004, 8.104, 9.221], [5.733, 1.923, 8.87], [1.077, 1.126, 10.842], [9.48, 2.924, 5.576], [9.494, 8.159, 6.148], [8.336, 3.964, 6.203], [1.68, 10.232, 11.434], [6.788, 7.422, 5.918], [3.164, 3.784, 11.126], [6.838, 1.277, 9.885], [4.393, 8.922, 11.139], [6.843, 3.628, 5.629], [3.515, 5.351, 11.222], [4.456, 6.316, 12.092], [1.65, 3.554, 11.588], [5.958, 6.403, 11.504], [6.706, 1.492, 15.979], [8.656, 5.58, 6.099], [8.242, 5.869, 12.844], [0.212, 9.227, 6.499], [0.394, 2.571, 11.252], [4.4, 2.756, 8.475], [9.951, 2.305, 12.555], [8.275, 7.118, 6.58], [8.725, 6.989, 9.645], [1.19, 8.942, 10.576], [4.267, 8.167, 5.136], [3.259, 9.254, 5.886], [3.869, 7.798, 8.255], [1.657, 8.867, 5.775], [5.261, 3.991, 5.89], [5.897, 2.758, 13.864], [8.172, 5.575, 10.213], [0.308, 0.638, 18.099], [4.216, 2.88, 5.265], [4.581, 5.834, 13.629], [8.179, 1.025, 16.352], [7.303, 5.496, 11.584], [3.45, 3.332, 9.608], [1.594, 2.156, 5.658], [10.28, 0.24, 6.012], [2.362, 7.375, 8.683], [4.612, 8.273, 9.638], [3.335, 10.171, 11.263], [8.092, 7.309, 8.2], [8.285, 1.739, 9.392], [4.21, 2.951, 12.014], [6.386, 1.57, 11.423], [3.715, 9.208, 7.457], [5.792, 2.809, 12.284], [8.161, 8.036, 10.722], [5.203, 6.975, 5.815], [6.747, 3.992, 11.715], [8.313, 3.641, 7.784], [8.39, 9.783, 12.501], [7.384, 9.336, 11.292], [0.012, 2.103, 7.809], [10.342, 7.0, 9.493], [4.516, 6.73, 7.255], [3.172, 1.799, 5.936], [5.078, 5.465, 5.19], [3.427, 1.845, 7.546], [2.745, 7.292, 14.995], [10.138, 3.288, 9.987], [3.462, 0.288, 5.379], [4.916, 3.97, 7.502], [0.708, 3.762, 17.914], [7.084, 10.184, 9.925], [9.313, 2.744, 8.677], [3.513, 5.883, 14.845], [0.502, 9.185, 8.117], [8.204, 7.767, 18.297], [4.371, 4.24, 22.051], [1.894, 2.485, 23.809], [4.703, 5.99, 23.863], [9.953, 2.482, 23.863], [1.894, 5.987, 23.809], [0.459, 9.464, 20.046], [9.442, 6.107, 18.395], [3.26, 9.486, 22.336], [7.143, 9.488, 23.807], [5.848, 7.736, 23.437], [0.597, 4.232, 23.438], [4.371, 0.738, 22.052], [1.843, 7.737, 21.85], [0.596, 7.733, 23.437], [10.04, 7.666, 14.371], [5.457, 0.693, 18.306], [0.599, 0.733, 23.438], [8.511, 9.486, 22.336], [2.855, 8.004, 18.186], [5.658, 5.789, 19.502], [9.623, 0.734, 22.051], [4.415, 2.417, 18.583], [7.093, 7.733, 21.85], [3.01, 9.527, 20.205], [1.894, 9.485, 23.809], [5.774, 9.396, 20.0], [7.145, 5.988, 23.81], [7.598, 4.463, 15.2], [2.406, 4.704, 14.662], [6.95, 4.168, 19.654], [2.948, 6.079, 20.098], [2.895, 0.774, 18.259], [0.979, 7.364, 16.03], [1.693, 4.212, 19.724], [3.26, 5.989, 22.336], [5.846, 0.736, 23.438], [4.702, 9.486, 23.862], [7.141, 2.485, 23.808], [4.291, 9.518, 18.544], [9.661, 2.533, 18.391], [9.954, 5.984, 23.86], [1.843, 4.236, 21.853], [0.901, 9.402, 15.795], [8.51, 2.483, 22.337], [8.51, 5.984, 22.335], [4.7, 2.489, 23.864], [4.036, 2.637, 16.452], [3.01, 2.438, 20.206], [3.268, 4.159, 18.385], [9.621, 4.232, 22.052], [8.288, 2.352, 20.043], [3.26, 2.488, 22.336], [7.093, 0.735, 21.851], [8.796, 10.359, 15.44], [5.845, 4.237, 23.439], [5.903, 3.287, 15.79], [7.091, 4.237, 21.853], [8.151, 6.007, 20.181], [1.843, 0.738, 21.851], [9.622, 7.735, 22.048], [6.715, 7.572, 19.686], [0.486, 2.488, 20.036], [0.252, 7.872, 18.041], [6.872, 0.709, 19.766], [5.757, 2.49, 20.125], [4.372, 7.738, 22.049], [9.953, 9.483, 23.862], [1.568, 0.761, 19.822], [8.562, 4.294, 18.353], [1.595, 7.724, 19.741], [8.309, 9.621, 20.189], [5.844, 9.192, 11.841], [6.98, 7.697, 14.998], [1.994, 5.895, 17.109], [1.508, 2.06, 15.703], [5.35, 7.805, 18.065], [2.074, 0.374, 16.391], [8.337, 6.397, 14.778], [9.166, 2.292, 16.444], [2.272, 3.804, 16.425], [9.749, 6.13, 16.361], [8.84, 3.35, 13.881], [9.85, 9.595, 13.874], [6.014, 3.608, 17.874], [1.061, 10.058, 12.929], [5.43, 8.854, 15.471], [3.744, 7.756, 12.06], [9.533, 9.476, 18.593], [0.432, 5.92, 19.756], [3.913, 9.881, 16.345], [8.162, 0.53, 17.987], [4.452, 5.427, 16.155], [3.953, 6.206, 18.098]]}, "structure_after_r2SCAN": {"cell_angstrom": [10.5, 10.5, 29.0], "elements": "Si Si O O O O Si Si O Si Si Si O O Si O O O O O Si Si Si O Si Si O O Si Si O Si O O O O O Si Si O O O O O O O O O O O Si O Si O O O Si O O O Si O O O O O O O O Si Si O O O O O O O O Hf Hf O Hf Hf O O Hf O O Hf Hf O O O Hf O O O O O O O Hf O O Hf Hf Hf Hf O O Hf Hf O O O Hf Hf O O O O O O Hf O O Hf Hf O O O O Hf O O Hf O O O Hf O Hf O O O O O O Zr Zr O Zr O Hg Zr O O Hg O Zr O O O O Zr", "tags": "0101000101110111110101010110000011101111000110111011010110100001100110101222221122222221122112121212111111122221122122211121221212122111112211111111111111111111111111", "positions_angstrom": [[0.085, 1.847, 6.208], [1.004, 8.093, 9.204], [5.733, 1.923, 8.87], [1.149, 1.071, 10.78], [9.48, 2.924, 5.576], [9.494, 8.159, 6.148], [8.336, 3.964, 6.203], [1.747, 10.19, 11.396], [6.788, 7.422, 5.918], [3.174, 3.732, 11.141], [6.848, 1.216, 9.831], [4.459, 8.877, 11.129], [6.843, 3.628, 5.629], [3.499, 5.302, 11.26], [4.543, 6.253, 12.016], [1.664, 3.483, 11.603], [5.997, 6.322, 11.319], [6.925, 1.286, 15.816], [8.656, 5.58, 6.099], [8.232, 5.684, 12.74], [0.212, 9.227, 6.499], [0.437, 2.492, 11.209], [4.4, 2.756, 8.475], [10.0, 2.156, 12.492], [8.275, 7.118, 6.58], [8.754, 6.935, 9.611], [1.205, 8.9, 10.578], [4.267, 8.167, 5.136], [3.259, 9.254, 5.886], [3.869, 7.798, 8.255], [1.657, 8.867, 5.775], [5.261, 3.991, 5.89], [6.023, 2.676, 13.759], [8.226, 5.492, 10.116], [0.536, 0.367, 17.948], [4.216, 2.88, 5.265], [4.811, 5.725, 13.522], [8.377, 0.785, 16.224], [7.313, 5.376, 11.449], [3.453, 3.326, 9.612], [1.594, 2.156, 5.658], [10.28, 0.24, 6.012], [2.362, 7.375, 8.683], [4.641, 8.248, 9.624], [3.396, 10.117, 11.253], [8.092, 7.309, 8.2], [8.29, 1.723, 9.376], [4.222, 2.871, 12.004], [6.384, 1.443, 11.376], [3.715, 9.208, 7.457], [5.814, 2.716, 12.19], [8.2, 7.951, 10.72], [5.203, 6.975, 5.815], [6.709, 3.889, 11.522], [8.313, 3.641, 7.784], [8.486, 9.728, 12.428], [7.45, 9.286, 11.236], [0.012, 2.103, 7.809], [10.367, 6.964, 9.46], [4.516, 6.73, 7.255], [3.172, 1.799, 5.936], [5.078, 5.465, 5.19], [3.427, 1.845, 7.546], [2.936, 7.048, 14.877], [10.158, 3.255, 9.99], [3.462, 0.288, 5.379], [4.916, 3.97, 7.502], [0.924, 3.516, 17.772], [7.15, 10.121, 9.857], [9.313, 2.744, 8.677], [3.74, 5.659, 14.73], [0.502, 9.185, 8.117], [8.445, 7.481, 18.127], [4.613, 3.955, 21.894], [2.137, 2.2, 23.652], [4.946, 5.705, 23.706], [10.196, 2.197, 23.707], [2.137, 5.702, 23.653], [0.688, 9.176, 19.873], [9.686, 5.816, 18.236], [3.503, 9.202, 22.179], [7.386, 9.203, 23.651], [6.091, 7.451, 23.281], [0.839, 3.947, 23.282], [4.613, 0.453, 21.895], [2.086, 7.452, 21.694], [0.838, 7.448, 23.281], [10.2, 7.446, 14.2], [5.687, 0.422, 18.158], [0.842, 0.448, 23.282], [8.754, 9.2, 22.179], [3.098, 7.716, 18.06], [5.899, 5.533, 19.365], [9.866, 0.449, 21.894], [4.639, 2.141, 18.443], [7.336, 7.448, 21.694], [3.245, 9.258, 20.053], [2.137, 9.2, 23.652], [6.006, 9.122, 19.848], [7.387, 5.703, 23.654], [7.762, 4.302, 15.156], [2.671, 4.452, 14.521], [7.182, 3.898, 19.511], [3.183, 5.796, 19.952], [3.116, 0.503, 18.108], [1.164, 7.104, 15.866], [1.925, 3.937, 19.575], [3.502, 5.704, 22.18], [6.088, 0.451, 23.282], [4.945, 9.201, 23.706], [7.384, 2.2, 23.651], [4.523, 9.243, 18.391], [9.893, 2.266, 18.248], [10.196, 5.698, 23.704], [2.086, 3.951, 21.696], [1.069, 9.131, 15.702], [8.752, 2.198, 22.18], [8.753, 5.699, 22.179], [4.943, 2.204, 23.707], [4.252, 2.388, 16.326], [3.245, 2.155, 20.053], [3.49, 3.89, 18.241], [9.863, 3.947, 21.895], [8.527, 2.076, 19.901], [3.503, 2.203, 22.179], [7.336, 0.45, 21.695], [8.975, 10.067, 15.371], [6.088, 3.952, 23.283], [6.101, 3.087, 15.688], [7.333, 3.952, 21.696], [8.395, 5.737, 20.023], [2.086, 0.453, 21.694], [9.864, 7.45, 21.892], [6.965, 7.309, 19.522], [0.72, 2.208, 19.884], [0.489, 7.574, 17.894], [7.101, 0.432, 19.617], [5.991, 2.213, 19.981], [4.614, 7.453, 21.893], [10.196, 9.198, 23.706], [1.797, 0.476, 19.668], [8.792, 4.011, 18.214], [1.826, 7.435, 19.59], [8.548, 9.332, 20.019], [5.92, 9.145, 11.81], [7.214, 7.583, 14.845], [2.22, 5.632, 16.956], [1.71, 1.812, 15.587], [5.595, 7.54, 17.905], [2.261, 0.113, 16.239], [8.499, 6.214, 14.64], [9.394, 2.026, 16.3], [2.492, 3.551, 16.277], [9.956, 5.868, 16.194], [8.929, 3.178, 13.821], [9.966, 9.389, 13.747], [6.225, 3.368, 17.759], [1.171, 10.016, 12.912], [5.619, 8.646, 15.328], [3.847, 7.701, 12.06], [9.767, 9.195, 18.414], [0.666, 5.637, 19.614], [4.101, 9.611, 16.214], [8.377, 0.283, 17.849], [4.695, 5.182, 16.022], [4.196, 5.936, 17.966]]}, "run_times": ["melt and quench of 2 cells with the learned potential PET-MAD, 64 runs (166 atoms): 2,075 to 6,027 s each on 4 vCPUs (AMD EPYC, Intel Xeon).", "r²SCAN relaxation, 120 runs (166 atoms): 161 to 1,134 s each on 16 vCPUs (AMD EPYC, Intel Xeon).", "HSE06 single point, 3 runs (166 atoms): 475 to 554 s each on 16 vCPUs (AMD EPYC)."]}